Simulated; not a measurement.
{"material": "amorphous SiO₂/largely crystalline HfO₂ with an oxide layer of 50% Li and 50% Lu", "family": "dipole layers between amorphous silica and largely crystalline hafnia", "design": {"dopant": "Li", "codopant": "Lu", "share": 50}, "added_cations_1e14_per_cm2": {"Li": 3.63, "Lu": 3.63}, "method": "Learned potentials made this structure. NEP89 quenched the two films, and PET-MAD relaxed them, and then, with every mass set to 25 u, melted the middle of the stack at 5000 K, held it at 3200 K for 4.5 ps, cooled it to 1400 K in 9 ps and then to 100 K, and relaxed it. r²SCAN at 500 eV (PAW, Γ point, dipole correction) then relaxed it for up to 12 steps, towards 0.12 eV/Å. Atoms tagged 0 stayed where the potentials put them, and those tagged 2 moved as one body. The undoped stacks' and crystalline oxides' values were calculated beforehand in the DFT code, with the same PAW files. A threshold shift is the vacuum step of a blank, which is the same stack with a layer of HfO₂, less this stack's.", "check_against_measurements": "This method missed its check: for six elements, differences between mean shifts were 0.32 V off, where 0.25 was allowed and predicting no change gives 0.44. That supports a large change's direction, and not its size. The other quantities are unchecked. No measured shift was compared for Li. No measured shift was compared for Lu.", "limits": "There is no silicon channel, gate metal or fixed charge, and the layer was put at the interface by hand. The potentials have no explicit long-range electrostatics. PET-MAD's energies favour large dipoles more than r²SCAN's do, so it probably exaggerates differences between layers. The slab's free faces can set its gap. The melt's height is fixed by an assumed volume for each oxide, which the added thickness mostly repeats.", "note": "This is one small glass. Its step scatters from glass to glass by 0.6 to 1.2 V, depending on the layer, so only the mean of many is a prediction. A state's shares are as the DFT code divides it among the atoms, and another division would give other shares.", "zero_of_the_shifts": "The blank only adds HfO₂ to HfO₂, which should shift nothing, yet its vacuum step lies 0.26 ± 0.05 V from that of the stack with no layer, for an unknown cause. So the zero of these shifts is unsure by about that much, and those from the blank were mostly more negative than the measured ones.", "threshold_shift_of_all_cells_V": {"mean": -0.632, "standard_error": 0.084, "cells": 128, "mean_from_the_stack_with_no_layer": -0.367}, "r2SCAN": {"vacuum_step_hafnia_less_silica_eV": 0.521, "slab_gap_eV": 3.689, "highest_filled_state_shares": {"Si": 0.0, "O": 0.95, "Hf": 0.05, "Lu": 0.0, "Li": 0.0}, "lowest_empty_state_shares": {"Si": 0.32, "O": 0.65, "Hf": 0.0, "Lu": 0.01, "Li": 0.02}, "threshold_shift_V": -2.148, "largest_force_left_eV_per_angstrom": 0.254, "dopants": {"Li": {"effective_coordination_number": 3.53, "oxygen_bond_angstrom": 2.02, "share_of_its_oxygens_on_Si": 0.79, "share_of_its_oxygens_on_Hf": 0.5}, "Lu": {"effective_coordination_number": 4.99, "oxygen_bond_angstrom": 2.171, "share_of_its_oxygens_on_Si": 0.53, "share_of_its_oxygens_on_Hf": 0.53}}, "Si_O_Si_bridges": 40, "oxygens_on_one_Si": 16, "O_O_bonds": 0}, "structure_from_the_learned_potentials": {"cell_angstrom": [10.5, 10.5, 28.0], "elements": "Si Si O O Si O O Si O Si Si Si O O O O Si Si O O O O Si O O O O O Si O Si O O O O O Si O Si O Si O O O O O O O O O Si O Si Si Si Si O Si O O O O O Si Si O O O O O O Si O O O O O O Hf O O O O O Hf O O Hf O Hf O O Hf O O O Hf Hf O Hf Hf O O Hf O O O O Hf Hf O Hf Hf Hf O O O O Hf O O O O O O O Hf O Hf Hf O O Hf O O O O Hf Hf Hf O Hf O O Lu Lu Li O O Li O O Li O O Lu Li O Lu O", "tags": "1001111011100101110100101010010110101001110001111110100011100001001110101122122121122222211111211212222112122221212111122211111121222121212111221111111111111111", "positions_angstrom": [[8.906, 5.887, 14.314], [10.06, 7.42, 6.346], [2.42, 7.739, 7.484], [3.331, 8.114, 9.854], [3.593, 5.182, 15.37], [0.584, 3.46, 9.454], [6.416, 5.616, 10.027], [6.4, 3.985, 6.892], [5.443, 9.55, 10.208], [10.312, 0.622, 15.627], [8.063, 2.196, 11.542], [7.18, 6.887, 6.04], [9.618, 8.591, 7.398], [4.604, 1.55, 10.588], [2.889, 2.609, 8.408], [0.53, 9.428, 9.628], [0.566, 3.306, 11.073], [7.564, 4.584, 9.653], [6.654, 5.325, 5.95], [0.46, 4.861, 11.643], [2.307, 5.9, 5.689], [6.117, 7.909, 5.309], [5.121, 5.371, 10.973], [0.992, 3.598, 6.882], [4.082, 4.544, 10.0], [8.722, 7.001, 5.48], [10.294, 7.281, 10.475], [6.251, 1.048, 8.456], [8.091, 9.01, 7.762], [9.132, 7.41, 14.971], [3.432, 8.661, 8.334], [2.211, 0.554, 10.701], [2.22, 8.893, 16.843], [0.709, 1.144, 8.33], [7.419, 3.238, 10.49], [4.889, 4.062, 7.462], [9.785, 5.938, 11.276], [2.571, 5.163, 8.163], [4.986, 8.916, 5.934], [4.095, 9.152, 12.428], [1.563, 0.11, 9.288], [9.733, 2.386, 11.432], [0.806, 8.001, 5.442], [0.138, 6.085, 7.107], [6.625, 2.439, 6.311], [6.95, 8.996, 13.482], [7.203, 0.856, 11.008], [9.132, 6.377, 12.683], [2.051, 2.846, 11.558], [8.948, 5.249, 10.098], [4.478, 8.469, 11.059], [2.778, 10.134, 8.327], [9.684, 8.85, 10.327], [1.266, 2.675, 8.217], [3.678, 4.028, 8.528], [6.469, 0.862, 6.831], [5.315, 4.467, 12.252], [3.189, 1.626, 11.498], [7.621, 2.429, 13.062], [7.447, 4.266, 8.091], [7.717, 10.283, 6.775], [4.834, 8.659, 7.54], [3.55, 8.438, 5.247], [5.872, 0.642, 10.035], [1.484, 5.181, 6.937], [7.299, 7.582, 7.525], [10.03, 9.789, 16.569], [8.357, 9.17, 9.389], [1.231, 0.598, 14.908], [5.354, 0.035, 5.906], [3.741, 1.528, 13.019], [2.321, 7.546, 5.869], [10.033, 2.115, 16.264], [5.228, 2.832, 18.088], [3.49, 4.316, 22.702], [5.935, 7.81, 22.749], [4.649, 8.229, 18.382], [6.255, 6.058, 20.937], [7.372, 0.811, 21.217], [10.098, 4.027, 18.232], [3.534, 6.055, 20.741], [1.355, 7.563, 14.651], [2.236, 7.743, 19.16], [8.788, 9.558, 20.74], [7.372, 4.31, 21.223], [8.742, 7.811, 22.698], [3.489, 0.811, 22.692], [2.123, 7.808, 21.219], [5.93, 0.806, 22.742], [0.603, 3.992, 16.358], [3.162, 6.141, 16.63], [9.951, 4.759, 14.789], [8.816, 9.6, 18.53], [7.76, 6.004, 17.127], [8.736, 0.813, 22.694], [5.52, 7.678, 15.677], [0.51, 7.901, 16.389], [10.036, 6.058, 22.326], [9.949, 7.91, 18.304], [2.123, 4.31, 21.223], [4.788, 9.556, 22.321], [6.254, 2.561, 20.935], [1.008, 9.559, 20.939], [6.445, 4.336, 17.455], [2.298, 0.796, 19.166], [5.934, 4.306, 22.753], [7.371, 5.392, 14.334], [8.782, 2.564, 20.741], [4.786, 6.057, 22.329], [2.12, 0.81, 21.221], [3.533, 2.566, 20.742], [9.193, 6.003, 18.522], [7.375, 7.808, 21.222], [3.3, 2.455, 18.556], [1.004, 6.058, 20.932], [7.356, 0.909, 19.017], [3.813, 6.16, 14.113], [7.601, 7.82, 19.124], [8.934, 2.398, 18.574], [8.74, 4.316, 22.699], [3.536, 9.556, 20.736], [1.003, 2.559, 20.932], [9.921, 0.741, 18.774], [5.379, 5.824, 18.221], [4.95, 4.295, 15.701], [7.578, 2.623, 16.955], [8.809, 9.025, 13.69], [7.162, 9.641, 17.164], [10.035, 9.558, 22.328], [3.462, 6.223, 18.628], [0.685, 7.806, 22.749], [0.679, 0.81, 22.75], [4.785, 2.559, 22.328], [2.64, 4.375, 19.033], [0.683, 4.306, 22.749], [7.65, 4.267, 19.099], [3.492, 7.809, 22.691], [3.134, 9.532, 18.512], [10.034, 2.559, 22.326], [6.314, 7.673, 17.436], [2.204, 2.642, 16.914], [6.182, 1.019, 17.199], [6.259, 9.557, 20.929], [8.782, 6.061, 20.74], [3.055, 1.427, 15.213], [5.416, 10.5, 13.58], [8.064, 1.836, 14.881], [0.313, 5.967, 17.034], [5.988, 1.519, 15.17], [1.496, 7.174, 9.441], [4.864, 6.927, 11.384], [2.236, 4.311, 15.029], [1.725, 5.859, 13.802], [4.045, 10.113, 15.007], [9.422, 9.317, 11.821], [3.433, 8.114, 15.106], [6.072, 6.989, 14.076], [4.237, 0.589, 17.556], [6.139, 3.721, 13.929], [9.123, 0.32, 14.489]]}, "structure_after_r2SCAN": {"cell_angstrom": [10.5, 10.5, 28.0], "elements": "Si Si O O Si O O Si O Si Si Si O O O O Si Si O O O O Si O O O O O Si O Si O O O O O Si O Si O Si O O O O O O O O O Si O Si Si Si Si O Si O O O O O Si Si O O O O O O Si O O O O O O Hf O O O O O Hf O O Hf O Hf O O Hf O O O Hf Hf O Hf Hf O O Hf O O O O Hf Hf O Hf Hf Hf O O O O Hf O O O O O O O Hf O Hf Hf O O Hf O O O O Hf Hf Hf O Hf O O Lu Lu Li O O Li O O Li O O Lu Li O Lu O", "tags": "1001111011100101110100101010010110101001110001111110100011100001001110101122122121122222211111211212222112122221212111122211111121222121212111221111111111111111", "positions_angstrom": [[8.476, 5.838, 14.19], [10.06, 7.42, 6.346], [2.42, 7.739, 7.484], [3.313, 8.125, 9.853], [3.169, 5.281, 15.045], [0.55, 3.468, 9.422], [6.45, 5.664, 10.007], [6.4, 3.985, 6.892], [5.377, 9.634, 10.278], [10.15, 0.812, 15.168], [8.024, 2.273, 11.551], [7.18, 6.887, 6.04], [9.618, 8.591, 7.398], [4.558, 1.643, 10.469], [2.889, 2.609, 8.408], [0.526, 9.395, 9.658], [0.514, 3.364, 11.045], [7.576, 4.61, 9.629], [6.654, 5.325, 5.95], [0.402, 4.922, 11.619], [2.307, 5.9, 5.689], [6.117, 7.909, 5.309], [5.129, 5.443, 10.916], [0.992, 3.598, 6.882], [4.103, 4.606, 9.953], [8.722, 7.001, 5.48], [10.167, 7.324, 10.578], [6.251, 1.048, 8.456], [8.091, 9.01, 7.762], [8.833, 7.363, 14.727], [3.432, 8.661, 8.334], [2.189, 0.589, 10.67], [1.845, 9.026, 16.481], [0.709, 1.144, 8.33], [7.404, 3.258, 10.43], [4.889, 4.062, 7.462], [9.647, 5.915, 11.241], [2.571, 5.163, 8.163], [4.986, 8.916, 5.934], [3.898, 9.108, 12.426], [1.542, 0.101, 9.28], [9.695, 2.448, 11.423], [0.806, 8.001, 5.442], [0.138, 6.085, 7.107], [6.625, 2.439, 6.311], [6.88, 9.218, 13.423], [7.15, 0.926, 11.032], [8.718, 6.076, 12.522], [2.023, 2.922, 11.465], [8.998, 5.252, 9.935], [4.427, 8.508, 11.065], [2.778, 10.134, 8.327], [9.624, 8.898, 10.385], [1.266, 2.675, 8.217], [3.678, 4.028, 8.528], [6.469, 0.862, 6.831], [5.211, 4.549, 12.191], [3.151, 1.718, 11.392], [7.518, 2.681, 12.992], [7.447, 4.266, 8.091], [7.717, 10.283, 6.775], [4.834, 8.659, 7.54], [3.55, 8.438, 5.247], [5.848, 0.709, 10.042], [1.484, 5.181, 6.937], [7.299, 7.582, 7.525], [9.71, 9.771, 15.714], [8.338, 9.209, 9.381], [1.118, 0.843, 14.574], [5.354, 0.035, 5.906], [3.737, 1.632, 12.882], [2.321, 7.546, 5.869], [9.849, 2.194, 16.031], [4.938, 2.966, 17.8], [3.086, 4.436, 22.362], [5.532, 7.93, 22.409], [4.253, 8.356, 18.016], [5.851, 6.178, 20.597], [6.968, 0.93, 20.877], [9.736, 4.122, 18.002], [3.131, 6.175, 20.401], [1.009, 7.637, 14.257], [1.836, 7.866, 18.809], [8.385, 9.678, 20.4], [6.969, 4.429, 20.883], [8.339, 7.931, 22.358], [3.085, 0.931, 22.352], [1.72, 7.927, 20.879], [5.527, 0.926, 22.402], [0.339, 4.09, 16.168], [2.755, 6.292, 16.279], [9.431, 4.634, 14.722], [8.343, 9.669, 18.263], [7.418, 6.155, 16.843], [8.333, 0.932, 22.354], [5.162, 7.686, 15.301], [0.216, 7.922, 16.036], [9.633, 6.178, 21.986], [9.519, 8.08, 17.863], [1.72, 4.43, 20.883], [4.385, 9.676, 21.981], [5.85, 2.68, 20.595], [0.605, 9.679, 20.599], [6.123, 4.494, 17.112], [1.916, 0.928, 18.823], [5.53, 4.425, 22.413], [6.942, 5.33, 14.328], [8.379, 2.684, 20.401], [4.382, 6.177, 21.989], [1.717, 0.93, 20.882], [3.13, 2.686, 20.403], [8.834, 6.123, 18.218], [6.972, 7.928, 20.883], [3.003, 2.576, 18.278], [0.601, 6.178, 20.592], [6.995, 1.038, 18.714], [3.444, 6.215, 13.758], [7.179, 7.931, 18.801], [8.599, 2.483, 18.239], [8.337, 4.436, 22.359], [3.133, 9.676, 20.397], [0.6, 2.679, 20.592], [9.518, 0.756, 18.276], [4.992, 5.942, 17.844], [4.46, 4.343, 15.433], [7.278, 2.754, 16.591], [8.708, 9.271, 13.739], [6.774, 9.762, 16.838], [9.632, 9.678, 21.988], [3.08, 6.348, 18.287], [0.282, 7.926, 22.409], [0.276, 0.93, 22.41], [4.382, 2.679, 21.988], [2.261, 4.504, 18.693], [0.28, 4.426, 22.409], [7.271, 4.393, 18.757], [3.089, 7.929, 22.351], [2.731, 9.651, 18.158], [9.631, 2.679, 21.986], [5.911, 7.788, 17.066], [1.961, 2.812, 16.624], [5.844, 1.178, 16.938], [5.856, 9.677, 20.589], [8.379, 6.18, 20.4], [2.974, 1.567, 15.073], [5.255, 10.524, 13.529], [8.506, 2.657, 14.705], [-0.004, 6.046, 16.805], [5.458, 1.681, 14.982], [1.396, 7.478, 9.704], [4.936, 7.006, 11.348], [1.788, 4.473, 14.692], [1.447, 5.931, 13.384], [3.815, 10.161, 14.882], [9.369, 9.412, 11.847], [3.095, 8.23, 14.699], [5.465, 6.646, 13.779], [3.887, 0.756, 17.286], [5.802, 3.572, 13.848], [8.993, 0.768, 14.008]]}, "run_times": ["melt and quench of 2 cells with the learned potential PET-MAD, 64 runs (160 atoms): 1,886 to 5,383 s each on 4 vCPUs (AMD EPYC, Intel Xeon).", "r²SCAN relaxation, 128 runs (160 atoms): 102 to 1,441 s each on 16 vCPUs (AMD EPYC, Intel Xeon).", "HSE06 single point, 4 runs (160 atoms): 375 to 519 s each on 16 vCPUs (AMD EPYC)."]}